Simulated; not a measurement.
{"step": "Al(C2H5)3* → Al(C2H5)2* + C2H5*", "covered_by": "Br*, 10 in the cell, or 7.3 a nm²", "face": "γ-TiAl(110)", "about": "Part of a network of reactions for the thermal atomic layer deposition of TiAl on itself. The slab was cut from the crystal at rev-vdW-DF2's lattice (a = 2.808, c = 4.064 Å), and is 8.4 Å thick, with its lowest 57% of atoms held and Al outermost. Its indices are those of the usual four-atom cell, whose a is √2 times that one. In rev-vdW-DF2 it had the lowest surface energy, by only 1 to 3%, of 8 endings of 5 low-index faces that aren't polar, each in its smallest cell, at chemical potentials midway between those of the film's equilibria with its two neighbouring solids. In rev-vdW-DF2's tests of this slab with Cl, CO and an adatom, a finer k-mesh than the energies' moved an energy of adsorption by up to 0.02 eV (1.3%), a wider cell (where the site was the same) by 0.02 eV (1.4%), and more held layers by 0.09 eV (6.0%), where the percentages are of those energies' mean size. The film is taken to be this form of the crystal, though it may grow in another, or be amorphous. The clean slab has no moment in rev-vdW-DF2, but r²SCAN+rVV10 has a magnetic state that is 5 meV an atom lower, which isn't used.", "method": "Plane-wave PAW DFT in our DFT code. rev-vdW-DF2 made the structures and vibrations, from starts that learned potentials proposed, and r²SCAN+rVV10, optB88-vdW and RPBE are single points on those structures. optB88-vdW is close kin to rev-vdW-DF2, so their agreement shows little. RPBE has no dispersion, so it binds large fragments too weakly, to the slab and to each other. A star marks what is adsorbed. Energies are electronic, with no zero-point energy unless they say so. PET-MAD ran with D3 dispersion. The slab is Al48Ti36, with its lowest 48 atoms held, in a cell of 1.37 nm² by 30 Å, with a dipole correction. Its k-mesh is 2×2 shifted for structures and 3×3 for energies, which are extrapolated from a Gaussian smearing of 0.2 eV. Each energy had a search for lower electronic states. rev-vdW-DF2's also tested for a magnet, and the other methods have spin only where it found one. In a bond or a structure the slab's atoms are marked (s) and the layer's (l), and z is from the slab's highest atom under the layer alone. Atoms count as bonded within 1.22 times the sum of their covalent radii plus 0.1 Å, and hollows of different stacking aren't told apart. Wavenumbers are with the slab held still, so by the reduced mass the stretch of a bond to one of its atoms is too low, by up to about half where that atom is much the lighter. The layer is held still too, so the stretch of a heavy atom's bond to one of its light atoms can be several times too low. The layer's copies are spectators, and whatever the equation names is added to them. Every structure has that same count, which stay whole on the slab but are arranged anew, and its energy is taken against the layer alone, as its own search arranged it, which needn't be the lowest way. What is added can squeeze the spectators into the rest of a small cell, which can cost more than on a wide face at this coverage. Only a metal atom that is added, bare or in a complex, may bond to spectators, and not if one of its ligands is their like. Any other bond to one counts as another species, and so as another step. Whether such a layer would form, or last at a process's temperature, isn't tested here. Each reactant and product is at its lowest found, in a cell of its own with the whole layer. But Al(C2H5)3* was sought by landing the free molecule, so a lower form may lie behind a barrier. A path may pass through such a form, and the values still count from the given one.", "the_layer_alone_in_rev-vdW-DF2": {"copies_by_their_bonds": {"Br to 2 Al": 4, "Br to 1 Al": 3, "Br to 1 Al and 2 Ti": 2, "Br to 1 Al and 1 Ti": 1}, "it_rebuilds_the_face": "It moves atoms of the slab by up to about 1.3 Å."}, "search": "The learned potential PET-MAD began 18 scans and 40 guesses with the bonds half made, tried tops in 80 further arrangements of the spectators, and refined the lowest. DFT tried 1 of its lowest paths, and a lower one may exist. Moves between sites, of the spectators too, are taken to be faster than the step.", "known_errors": ["Against 15 barriers of small molecules on Ru, Rh, Ir and NiAl, derived from measurements (three are those of functionals that match molecular beams, one of them RPBE), the mean absolute error was 0.41 eV (46% of the mean size) in rev-vdW-DF2, 0.50 (55%) in r²SCAN+rVV10, 0.35 (39%) in optB88-vdW and 0.16 (18%) in RPBE. On average rev-vdW-DF2 put the 7 from the gas 0.56 eV (77%) too low, the 5 splittings on the surface 0.29 eV (31%) too low and the 3 recombinations 0.28 eV (22%) too high. In rev-vdW-DF2, 29 differences between them of over 0.2 eV (0.87 on average) were 58% off, and 86% had the right sign. So rev-vdW-DF2 missed our pass mark (0.2 eV and 25%, with differences under 50% off and 85% right in sign). RPBE met it. Trends between faces are barely tested. No measured case had a halogen, a precursor or a large ligand, or was on Mo or a silicide.", "In all 26 whole reactions that were checked against tabulated enthalpies (of metal halides, carbonyls and RuO₄), all four methods put the way from the gaseous precursor to the film too far uphill, by a mean 1.6 to 1.9 eV a molecule (47% to 57% of the mean size). Their spread doesn't show this error, and how it's shared among the steps is unknown.", "That check is of clean faces. Among spectators only two values were checked, water's binding among O on Ru and CO's barrier to burning among O on Rh (with 0.44 of a layer, against the measured 0.5), and the mean absolute error was 0.18 eV (20% of the mean size) in rev-vdW-DF2, 0.33 (37%) in r²SCAN+rVV10, 0.18 (21%) in optB88-vdW and 0.27 (30%) in RPBE. These are too few for a pass.", "A lower arrangement may exist. A fragment that is no step's reactant has seldom had such a start.", "Of 161 random states and tops on covered faces, a search twice as long from another seed found one lower by over 0.1 eV for 29 (18%), by 1.12 eV at most, and only a higher one for 25. It found one for 1 of the 2 that had none.", "In 14 random cases with no spin in the narrower cells, VASP's r²SCAN+rVV10 gave the saddles' heights over their two ends within 0.008 eV of this program's on average (1.0% of their mean size), and 0.04 eV at worst."], "outcome": "The top is a saddle that was converged on DFT's forces, with a negative curvature along its mode. DFT relaxations from its two sides gave the structures before and after it. Those could stop at 0.05 eV/Å, so either may be a shelf and no true minimum. The saddle's mode hardly changes the reacting Al–C distance, so it's mainly another motion, such as a turn, a slide or an approach to the slab.", "top_above_the_reactants_eV": {"covered": {"rev-vdW-DF2": 0.4, "r²SCAN+rVV10": 0.57, "optB88-vdW": 0.42, "RPBE": 0.35, "range": "0.22 eV, 51% of their mean size (0.17 eV without RPBE)"}}, "top_above_the_free_molecule_eV": {"covered": {"r²SCAN+rVV10": -0.87, "optB88-vdW": -1.07, "RPBE": 0.45, "signs": "differ, but only by RPBE's"}, "clean": {"rev-vdW-DF2": -1.12, "r²SCAN+rVV10": -1.31, "optB88-vdW": -1.11, "RPBE": 0.13}}, "rise_of_the_top_from_the_clean_face_eV": {"r²SCAN+rVV10": 0.44, "optB88-vdW": 0.04, "RPBE": 0.31, "signs": "agree"}, "rates": {"about": "By transition-state theory, at kT/h over the highest in free energy of the top and the two sides, with no tunnelling, diffusion or count of equivalent paths. Where two fragments meet, a constant is per site, and is to be multiplied by both coverages. The adsorbate's atoms vibrate harmonically on a rigid slab, with imaginary modes and those under 50 cm⁻¹ raised to that, which understates the entropy of what is loosely bound. They leave out the layer's own vibrations and the entropy of its arrangements. The products apart have no energy here, so no rise to them is counted.", "°C": [200, 300, 400], "forward": {"rev-vdW-DF2_zero_point_change_to_the_top_eV": 0.0, "rev-vdW-DF2_prefactor_over_the_top_at_300_°C_per_s": "3.1e+12", "log10_rate_constant_per_s": {"rev-vdW-DF2": [8.2, 8.9, 9.5], "r²SCAN+rVV10": [6.4, 7.5, 8.2], "optB88-vdW": [8.0, 8.8, 9.4], "RPBE": [8.7, 9.4, 9.8], "range": [2.3, 1.9, 1.6], "range_without_RPBE": [1.8, 1.4, 1.3]}}, "from_the_gas": {"about": "Of an ideal gas that is trapped at every collision, and then either leaves or takes this step, on 15 sites a nm². It assumes a free way to where the path begins, which may be a ready hole in the layer, so the real chance may be orders of magnitude lower.", "collisions_per_site_and_s_at_10_Pa": [7600.0, 6900.0, 6300.0], "log10_chance_per_collision_if_the_way_in_is_free": {"rev-vdW-DF2": [0.0, 0.0, -0.3], "r²SCAN+rVV10": [0.0, -0.1, -0.4], "optB88-vdW": [0.0, 0.0, 0.0], "RPBE": [-11.9, -10.8, -10.0], "range": [11.9, 10.8, 10.0], "range_without_RPBE": [0.0, 0.1, 0.4]}}}, "in_rev-vdW-DF2": {"apart": {"Al(C2H5)3*": "C to 1 Al; Al to a spectator's Br"}, "along_the_path": {"before": {"eV_against_the_top_on_the_structures_mesh": -0.3, "parting_Al1–C16_Å": 2.36, "bonded": "C to 1 Al; Al to a spectator's Br"}, "top": {"eV_against_the_top_on_the_structures_mesh": 0.0, "parting_Al1–C16_Å": 3.57, "bonded": "C to 1 Al; Al to a spectator's Br"}, "after": {"eV_against_the_top_on_the_structures_mesh": -0.49, "parting_Al1–C16_Å": 4.04, "bonded": "C to 1 Al; Al to a spectator's Br (×2)"}}, "at_the_top": {"bonds_to_the_slab_Å": {"C16–Al(s)": [2.01]}, "own_bonds_Å": {"Al1–C2": 1.96, "C2–C5": 1.54, "Al1–C9": 1.97, "C9–C12": 1.54, "C16–C19": 1.53}, "bader_charge_e": 0.11, "bader_charges_e": {"Al1": 2.15, "C2": -0.68, "C5": 0.03, "C9": -0.68, "C12": 0.03, "C16": -0.64, "C19": 0.03}, "work_function_eV": {"the_layer_alone": 5.24, "with_it": 4.55}, "wavenumbers_cm-1": "9 38 42 58 73 81 84 107 132 135 161 169 211 232 240 270 277 286 430 544 582 589 652 658 895 899 921 929 935 943 957 963 1000 1137 1170 1171 1204 1209 1215 1358 1363 1364 1368 1394 1399 1439 1445 1449 1453 1455 1459 2840 2918 2924 2926 2927 2928 2945 2972 2974 2977 2987 2993 3000 3005 3008", "to_the_nearest_spectators_Å": ["Al1–Br(l) 2.40", "H17–Br(l) 2.83", "H3–Br(l) 2.89"], "structure_Å": "Al1 0.00 0.00 3.89; C2 0.48 -1.74 4.64; H3 0.84 -2.44 3.87; H4 1.32 -1.58 5.34; C5 -0.72 -2.35 5.39; H6 -1.09 -1.69 6.19; H7 -1.57 -2.55 4.71; H8 -0.46 -3.31 5.87; C9 -0.15 1.69 4.88; H10 0.17 2.55 4.28; H11 0.54 1.63 5.74; C12 -1.60 1.90 5.37; H13 -2.30 2.02 4.53; H14 -1.96 1.07 5.99; H15 -1.68 2.81 5.98; C16 1.70 2.50 2.00; H17 1.00 3.28 2.34; H18 1.14 1.55 2.06; C19 2.91 2.46 2.93; H20 3.58 1.62 2.71; H21 3.51 3.39 2.86; H22 2.60 2.37 3.98; Al(s) 1.75 2.83 0.01; Br(l) -1.66 -0.04 2.16; Br(l) -1.46 4.49 1.64; Br(l) -0.50 -4.02 1.86"}}, "notes": ["The two faces' tops are bound in unlike ways, so their difference includes a change of path."], "doubts": ["The barrier to getting through the layer from the gas has no estimate here, and may be what limits this step.", "Some of these results are doubtful; see the notes after them."], "notes_on_the_results": {"doubts": ["Al(C2H5)3*, with the layer, moves an atom of the slab by about 1.82 Å, so it doesn't simply lie on the face as that was cut.", "On a rigid slab the saddle has no imaginary mode, so its lowest one is left out of the rates.", "The top, with the layer, moves an atom of the slab by about 1.37 Å, so it doesn't simply lie on the face as that was cut."]}, "run_times": ["a search for a fragment's layers with the learned potential PET-MAD (104 atoms): 5,865 s on 16 vCPUs (AMD EPYC).", "anneals by molecular dynamics, and relaxations with a learned potential, and not DFT (94 atoms): 144 s on one shared H100.", "relaxations with a learned potential, and not DFT (94 atoms): 2 s on one shared H100.", "rev-vdW-DF2 relaxation of a slab in our DFT code, 5 runs (94 atoms): 93 to 161 s each on 16 vCPUs (AMD EPYC).", "rev-vdW-DF2 single point on a slab in our DFT code, with a search for lower electronic states, 4 runs (94 to 116 atoms): 20 to 1,216 s each on 16 vCPUs (AMD EPYC, Intel Xeon).", "a search for a fragment's poses with the learned potential PET-MAD (106 atoms): 2,260 s on 16 vCPUs (AMD EPYC).", "a search for a step's saddles with the learned potential PET-MAD, 2 runs (106 to 116 atoms): 2,173 to 3,767 s each on 16 vCPUs (AMD EPYC, Intel Xeon).", "a search for a fragment's poses among spectators with the learned potential PET-MAD (116 atoms): 1,866 s on 16 vCPUs (Intel Xeon).", "rev-vdW-DF2 search for a saddle and its ends in our DFT code, with the learned potential PET-MAD choosing the steps (116 atoms): 747 s on 16 vCPUs (Intel Xeon).", "r²SCAN+rVV10 single point on a slab in our DFT code, with a search for lower electronic states, 2 runs (94 to 116 atoms): 236 to 351 s each on 16 vCPUs (AMD EPYC, Intel Xeon).", "optB88-vdW single point on a slab in our DFT code, with a search for lower electronic states, 2 runs (94 to 116 atoms): 80 to 213 s each on 16 vCPUs (AMD EPYC, Intel Xeon).", "RPBE single point on a slab in our DFT code, with a search for lower electronic states, 2 runs (94 to 116 atoms): 46 to 83 s each on 16 vCPUs (AMD EPYC, Intel Xeon).", "rev-vdW-DF2 force constants of an adsorbate by finite differences in our DFT code, 4 runs (116 atoms): 520 to 802 s each on 16 vCPUs (AMD EPYC, Intel Xeon)."]}